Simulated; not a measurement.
{"film": "amorphous Al₃O₃N", "guest": "Li", "charge": "+1", "method": "Plane-wave PAW DFT in our DFT code, at Γ, in fixed periodic cells with one added atom of the guest. Many starts were proposed by a learned potential, and r²SCAN found every structure here, with a cutoff of 330 eV, coarse grids and a held total spin. Energies are single points at those structures, with a free spin and the program's search for lower electronic states, in r²SCAN, r²SCAN+rVV10 and PBEsol at 570 eV, and in HSE06 and DD-PBE0 at 510 eV. (The cutoffs are smooth, and the program's warnings quote their upper ends, 10% higher.) Another method may prefer another site, spin or path than r²SCAN's. DD-PBE0 is PBE0 with 1/ε∞ of exact exchange, here 0.31. A full shell with a wide gap was tested for a magnetic state only in r²SCAN. There is no spin–orbit coupling, and no thermal or zero-point term. A cell's highest filled and lowest empty Kohn–Sham levels are given where they lie at the guest, shifted for its images, which can put them outside the gap.", "cells": "The film is modelled by 6 periodic cells, with no surface, which were chosen from 12 for a low energy and a wide gap. First the learned potential PET-MAD-S 1.6 quenched them from the melt at a median rate of about 60 K/ps, with springs to keep hot anions from pairing. r²SCAN, in an earlier build of our DFT code, then aged each by keeping whichever of over 100 local disturbances lowered it, and r²SCAN+rVV10 relaxed it to zero stress. This record uses 2 of them.", "check_against_measurements": "This film and charge haven't been checked. In the method's main check, which it missed, singly charged ions' barriers in SiO₂ and As₂Se₃ were about a quarter too low. Six looser comparisons were from 56% too low to 31% too high, and four disputed or doubtful measurements were missed by factors of 2 to 9.", "known_errors": "Cells' barriers scatter by a median 21% of their mean. A missed chain leaves a barrier too high, and a missed site too low. Searched twice as hard from another seed, 11 barriers under 2.8 eV moved by a mean of 7% (37% at worst). Higher ones are usually too high: 11 moved by a mean of 12% (39% at worst), mostly downwards. The RPA, at r²SCAN's structures, differed from 113 full shells' barriers by a mean of 4%, and VASP's r²SCAN from 14 barriers by 1%. In cells four times as large, 9 barriers at charge +1 moved by a mean of 1.4%, and 3 other saddles weren't found again. Real films have rarer and deeper traps, and other defects, than a few small cells do.", "film_alone": {"atoms_in_a_cell": {"Al": 48, "N": 16, "O": 48}, "density_g_per_cm3": 3.19, "r²SCAN_permittivity_at_Γ_as_a_median_of_three_cells": {"static": 8.93, "optical": 3.19}, "gap_at_Γ_eV": {"r²SCAN": 3.8, "r²SCAN+rVV10": 3.74, "PBEsol": 3.14, "HSE06": 4.7, "DD-PBE0": 5.99}}, "definitions": "A cell's barrier is the highest top on the lowest chain of hops found that takes the guest from its lowest site to a site at least 10 Å away, and counts from the lowest site. The search, in r²SCAN, pulled the guest from the low sites in many directions, ran elastic bands between some of them, converged the saddles that mattered, and relaxed to both sides of each. The other methods were run only at the first site and r²SCAN's one or two highest tops, so they can miss their own highest. It's that atom's own barrier, with no field and no other defect. The charge is the whole cell's, and the barrier has no correction for its images. The film's strain energy is that of its atoms as they stand, with the guest taken away, over the untouched film. Its lasting change compares the last site with the first, each emptied and relaxed. Two of the film's atoms count as bonded up to 0.33 Å over their covalent radii's sum, unless both are Si, Ge, B or P and they share two or more N, O or C neighbours. A bond is listed as broken or made only if their distance also changes by over 0.5 Å, and a metal's contacts with metals, Si or Ge aren't listed.", "this_charge's_mean_energy_over_the_stablest_at_mid-gap_eV": {"r²SCAN": 0.0, "HSE06": 0.0}, "mean_barrier_eV": {"r²SCAN": 2.15, "r²SCAN+rVV10": 2.18, "PBEsol": 2.05, "HSE06": 2.04, "DD-PBE0": 2.03}, "methods_spread_percent_of_r²SCAN's": 7, "methods_agree_on_the_cells'_order": true, "rates": {"about": "log₁₀ of the rate a second of such a move, from each method's mean barrier, with an assumed prefactor of 10¹³ a second, no field, and the film and the charge unchanged. An error of 0.2 eV is 1.5 powers of ten at 400 °C.", "100 °C": {"r²SCAN": -16.0, "r²SCAN+rVV10": -16.4, "PBEsol": -14.7, "HSE06": -14.6, "DD-PBE0": -14.4, "r²SCAN's_slowest_and_fastest_cells": [-18.1, -14.0]}, "400 °C": {"r²SCAN": -3.1, "r²SCAN+rVV10": -3.3, "PBEsol": -2.3, "HSE06": -2.3, "DD-PBE0": -2.2, "r²SCAN's_slowest_and_fastest_cells": [-4.2, -2.0]}}, "by_cell": {"cell 1": {"search": "151 pulls and 11 bands met 52 sites and 18 converged saddles, in 5,412 force calls, of which the last 3,866 gained little or nothing.", "barrier_eV": {"r²SCAN": 2.3, "r²SCAN+rVV10": 2.33, "PBEsol": 2.18, "HSE06": 2.17, "DD-PBE0": 2.16, "RPA on r²SCAN's orbitals, at Γ only, with a screening cutoff of 400 eV": 2.29}, "r²SCAN": {"lowest_site": {"film's_bonds_changed": {"broken": {"Al–O": 1}}, "neighbours_Å": "O 1.84, O 2.00, N 2.07, O 2.07", "guest's_Bader_charge_e": 0.89, "cell's_moment_μB": 0, "film's_strain_energy_eV": 0.71, "atoms_within_3.6_Å_of_the_guest_xyz": "O -0.34 -0.87 -1.58; O -1.33 0.73 1.30; N 1.37 1.48 0.45; O 0.14 -1.47 1.45; Al -1.65 -1.10 1.63; Al 0.10 1.67 2.04; Al 2.24 1.11 -1.22; Al -1.86 -1.77 -1.59; N -2.67 -1.61 0.09; Al 0.89 -1.20 -2.76; O 2.30 -0.39 -2.14; Al 1.53 -1.16 2.71; Al 0.84 -3.07 1.06; O 0.49 0.41 3.35; Al 1.24 3.18 -0.35; Al -2.90 1.62 1.29"}, "highest_top": {"distance_from_the_lowest_site_Å": 9.1, "film's_bonds_changed_since_then": {"broken": {"Al–O": 2}, "made": {"Al–O": 1}}, "neighbours_Å": "O 1.75, O 1.78, O 1.91, Al 2.33, O 2.39", "guest's_Bader_charge_e": 0.87, "cell's_moment_μB": 0, "film's_strain_energy_eV": 1.74, "atoms_within_3.6_Å_of_the_guest_xyz": "O 1.62 -0.11 0.65; O -1.10 1.38 0.26; O 0.41 -1.32 -1.32; Al -1.99 0.22 1.12; Al 1.24 0.43 -1.93; O -2.12 -1.10 -0.09; Al -0.85 -2.27 -0.41; O -0.02 -2.36 1.15; O 1.63 1.87 -0.99; Al 1.62 -1.71 1.32; Al 2.07 1.54 0.86; O -1.49 -0.71 2.50; O -0.13 1.00 -2.87; O 0.80 2.60 1.58; Al -0.64 3.02 0.65; Al 2.15 -1.96 -1.47"}, "hops": [{"top_eV": 1.25, "neighbours_at_the_top_Å": "O 2.00, O 2.01, O 2.17, Al 2.44, O 2.51", "next_site_eV": 1.06, "neighbours_there_Å": "O 2.03, O 2.05, O 2.07, O 2.10", "guest_moves_Å": 3.2, "film's_largest_move_Å": 0.6}, {"top_eV": 1.71, "neighbours_at_the_top_Å": "O 1.77, O 2.25, O 2.33, Al 2.43, N 2.57", "next_site_eV": 0.48, "neighbours_there_Å": "O 1.94, O 2.01, O 2.03, O 2.19", "guest_moves_Å": 4.6, "film's_largest_move_Å": 0.6, "lesser_sites_passed": 1}, {"top_eV": 2.3, "neighbours_at_the_top_Å": "O 1.75, O 1.78, O 1.91, Al 2.33, O 2.39", "next_site_eV": 0.73, "neighbours_there_Å": "O 1.90, O 1.93, O 1.97, O 2.03, O 2.04, Al 2.43", "guest_moves_Å": 4.9, "film's_largest_move_Å": 0.2, "lesser_sites_passed": 3}, {"top_eV": 1.67, "top_is": "a site with next to no barrier beside it", "neighbours_at_the_top_Å": "O 1.70, O 1.83, O 1.83, Al 2.20, Al 2.35, N 2.43", "next_site_eV": 1.67, "neighbours_there_Å": "O 1.70, O 1.83, O 1.83, Al 2.20, Al 2.35, N 2.43", "guest_moves_Å": 1.7, "film's_largest_move_Å": 0.3}], "film's_bonds_changed_at_the_end": {"made": {"Al–O": 1}}, "lasting_change_in_the_film_eV": 0.0}}, "cell 2": {"search": "285 pulls and 13 bands met 64 sites and 22 converged saddles, in 6,523 force calls, of which the last 3,717 gained little or nothing.", "barrier_eV": {"r²SCAN": 2.0, "r²SCAN+rVV10": 2.02, "PBEsol": 1.93, "HSE06": 1.91, "DD-PBE0": 1.9}, "r²SCAN": {"lowest_site": {"film's_bonds_changed": "none", "neighbours_Å": "O 1.96, O 2.07, O 2.29, N 2.43, O 2.46", "guest's_Bader_charge_e": 0.9, "cell's_moment_μB": 0, "film's_strain_energy_eV": 0.69, "atoms_within_3.6_Å_of_the_guest_xyz": "O 0.43 -1.25 1.44; O -1.88 -0.82 0.25; O -0.46 1.72 1.44; N 0.78 0.73 -2.18; O 1.95 1.49 -0.01; Al -1.24 -1.15 1.93; Al -0.69 1.82 -2.00; Al 0.80 2.68 0.63; Al 1.94 -1.97 0.96; Al 1.91 -0.70 -2.13; N 1.82 -2.23 -0.99; O -2.14 0.79 -2.12; N -0.53 3.09 -0.68; O 1.80 1.17 2.45; Al -1.77 2.65 0.70; Al -2.28 -2.34 -0.63; Al 3.03 0.87 1.21; O -1.38 0.17 3.11; Al 0.07 1.30 3.16; Al 2.35 1.82 -1.78; Al -3.42 0.18 -0.96"}, "highest_top": {"distance_from_the_lowest_site_Å": 3.4, "film's_bonds_changed_since_then": {"made": {"Al–O": 1}}, "neighbours_Å": "O 1.82, O 1.90, N 2.01, O 2.19, Al 2.20, Al 2.20, O 2.33", "guest's_Bader_charge_e": 0.87, "cell's_moment_μB": 0, "film's_strain_energy_eV": 1.53, "atoms_within_3.6_Å_of_the_guest_xyz": "O 1.71 0.48 -0.40; O 0.84 -1.31 1.10; N -1.03 0.56 -1.63; O -0.02 0.85 2.01; Al -0.64 -0.78 1.96; Al 0.60 1.57 -1.42; O -2.06 -0.45 0.99; Al -2.42 -0.23 -0.72; Al 2.29 -0.12 1.27; O 0.28 2.63 -0.02; Al 1.08 -2.65 -0.07; O 0.27 -2.35 -1.64; Al 1.16 2.62 1.49; Al -1.06 -1.39 -2.85; O -2.42 -1.74 -1.56; Al -1.69 2.16 -2.25; Al 3.15 1.11 -1.23; O 2.65 1.67 1.74"}, "hops": [{"top_eV": 2.0, "neighbours_at_the_top_Å": "O 1.82, O 1.90, N 2.01, O 2.19, Al 2.20, Al 2.20, O 2.33", "next_site_eV": 0.58, "neighbours_there_Å": "O 1.91, O 1.92, O 1.95, O 2.15, N 2.42", "guest_moves_Å": 5.4, "film's_largest_move_Å": 0.2, "lesser_sites_passed": 1}, {"top_eV": 1.44, "neighbours_at_the_top_Å": "O 1.78, O 1.85, O 2.16, Al 2.46, N 2.59", "next_site_eV": 0.69, "neighbours_there_Å": "O 1.91, O 2.05, N 2.24, Al 2.63", "guest_moves_Å": 3.6, "film's_largest_move_Å": 0.1}, {"top_eV": 1.96, "neighbours_at_the_top_Å": "O 1.78, N 1.85, O 1.94, Al 2.26, Al 2.33, Al 2.38, O 2.43", "next_site_eV": 1.01, "neighbours_there_Å": "O 1.81, O 1.84, N 2.05, N 2.08, Al 2.35", "guest_moves_Å": 3.6, "film's_largest_move_Å": 0.3}], "film's_bonds_changed_at_the_end": {"broken": {"Al–O": 1}}, "lasting_change_in_the_film_eV": 0.0}}}, "run_times": ["further relaxations at one charge, in r²SCAN at the searches' cutoff, in our DFT code, 2 runs (113 atoms): 425 to 679 s each on 8 vCPUs (AMD EPYC, AMD EPYC 9755).", "a stretch of the search for hops, in r²SCAN at the searches' cutoff, in our DFT code, 4 runs (113 atoms): 2,216 to 7,577 s each on 16 vCPUs (AMD EPYC, Intel Xeon).", "bands that could complete a lower chain, in r²SCAN at the searches' cutoff, in our DFT code, 2 runs (113 atoms): 28 to 32 s each on one H100.", "single points in r²SCAN, with the search for lower states, in our DFT code, 5 runs (112 to 113 atoms): 69 to 520 s each on 8 vCPUs (AMD EPYC, AMD EPYC 9755, Intel Xeon).", "single points in r²SCAN, then r²SCAN+rVV10, then PBEsol, with the search for lower states, in our DFT code, 5 runs (113 atoms): 43 to 173 s each on 8 vCPUs (AMD EPYC, Intel Xeon).", "single points in HSE06, then DD-PBE0, with the search for lower states, in our DFT code, 5 runs (113 atoms): 82 to 213 s each on 16 vCPUs (AMD EPYC, Intel Xeon).", "relaxations of the film with the guest taken out, in r²SCAN at the searches' cutoff, in our DFT code, 2 runs (112 atoms): 322 to 443 s each on 4 vCPUs (Intel Xeon).", "single point with r²SCAN, then the RPA, in our DFT code, 2 runs (113 atoms): 29 s each on one H100."]}